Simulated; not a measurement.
{"series": "Adatoms on Cu(100) with Ti in a quarter of its top layer", "what_changes": "the adatom", "about": "These values are gathered from the members' own records, and the series may have further members that aren't given here. A pair of members is compared in the methods that have both. The methods disagree on it if two put it in opposite orders, each by more than any stated margin, and it's otherwise too close to tell if one is within that margin. Signs are counted likewise. A percentage is null where the mean size is within the margin. Agreement between methods doesn't show that they're right.", "quantities": [{"quantity": "barrier for hopping, in the easiest direction, in eV", "methods_and_checks": ["Plane-wave PAW in the DFT code. Sites and paths were searched on a learned potential that was corrected to each member's first method, and were converged in every semilocal one, while any hybrid's values are single points. A barrier for hopping is the highest saddle on the lowest route that was found from the adatom's lowest site to a copy of it, less that site's energy. On flat faces, mostly of metals, r²SCAN+rVV10's barriers have a median error of 26% against 87 measurements, which misses our mark of 20%. No strained, capped, alloyed or partly covered metal was among them."], "members": [{"member": "Co", "note": "Its own record lists a doubt, and the adatom is only metastable on the surface.", "PBEsol": 1.231, "RPBE": 0.935}, {"member": "Cu", "PBEsol": 0.661, "r²SCAN+rVV10": 0.644, "RPBE": 0.466}, {"member": "Ru", "note": "Its own record lists a doubt, and the adatom is only metastable on the surface.", "PBEsol": 1.199, "r²SCAN+rVV10": 1.211, "RPBE": 1.105}], "agreement": {"margin": 0.02, "all methods": {"on_each_member's_sign": {"agree": 3, "disagree": 0}, "on_each_pair's_order": {"agree": 2, "disagree": 1}}, "RPBE against PBEsol": {"on_each_member's_sign": {"agree": 3, "disagree": 0}, "on_each_pair's_order": {"agree": 2, "disagree": 1}, "mean_difference": -0.195, "mean_absolute_difference_as_percent_of_the_mean_size": 18.9, "mean_absolute_difference_in_changes_between_members_as_percent_of_their_mean_size": 35.4}, "r²SCAN+rVV10 against PBEsol": {"on_each_member's_sign": {"agree": 2, "disagree": 0}, "on_each_pair's_order": {"agree": 1, "disagree": 0}, "mean_difference": -0.0025, "mean_absolute_difference_as_percent_of_the_mean_size": 1.6, "mean_absolute_difference_in_changes_between_members_as_percent_of_their_mean_size": 5.4}}}, {"quantity": "adsorption energy, in eV", "methods_and_checks": ["Plane-wave PAW in the DFT code. Sites and paths were searched on a learned potential that was corrected to each member's first method, and were converged in every semilocal one, while any hybrid's values are single points. An adsorption energy is from the clean slab and the free atom, and is negative where the atom binds. Against 26 measured adsorption energies of metal atoms, nearly all on metals, r²SCAN+rVV10's median error is 26% (0.53 eV; always guessing the measured median gives 15%), and it binds too strongly in 21. That misses our mark of 10%."], "members": [{"member": "Co", "note": "Its own record lists a doubt, and the adatom is only metastable on the surface.", "PBEsol": -4.995, "r²SCAN+rVV10": -3.807, "RPBE": -3.581}, {"member": "Cu", "PBEsol": -3.606, "r²SCAN+rVV10": -3.607, "RPBE": -2.743}, {"member": "Mo", "note": "Its own record lists a doubt, and the adatom is only metastable on the surface. A rearranged structure has an adsorption energy of -6.01 eV in PBEsol. In PBEsol and RPBE its slab has a lower, reconstructed top layer, from which any adsorption energy counts.", "PBEsol": -4.706, "r²SCAN+rVV10": -3.407, "RPBE": -3.474}, {"member": "Ru", "note": "Its own record lists a doubt, and the adatom is only metastable on the surface.", "PBEsol": -6.799, "r²SCAN+rVV10": -5.669, "RPBE": -5.325}, {"member": "W", "note": "Its own record lists a doubt, and the adatom is only metastable on the surface.", "PBEsol": -5.744, "r²SCAN+rVV10": -4.666, "RPBE": -4.396}], "agreement": {"margin": 0.02, "all methods": {"on_each_member's_sign": {"agree": 5, "disagree": 0}, "on_each_pair's_order": {"agree": 9, "disagree": 1}}, "r²SCAN+rVV10 against PBEsol": {"on_each_member's_sign": {"agree": 5, "disagree": 0}, "on_each_pair's_order": {"agree": 9, "disagree": 1}, "mean_difference": 0.939, "mean_absolute_difference_as_percent_of_the_mean_size": 18.2, "mean_absolute_difference_in_changes_between_members_as_percent_of_their_mean_size": 36.5}, "RPBE against PBEsol": {"on_each_member's_sign": {"agree": 5, "disagree": 0}, "on_each_pair's_order": {"agree": 10, "disagree": 0}, "mean_difference": 1.27, "mean_absolute_difference_as_percent_of_the_mean_size": 24.5, "mean_absolute_difference_in_changes_between_members_as_percent_of_their_mean_size": 18.9}}}]}